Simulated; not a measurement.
{"formula": "Ba2P2TeO9", "space_group": "P-1", "property": "surface energy and band edges", "of": {"face": "(0 1 0)", "termination": "O, with PO2 at 1.24 Å, Ba at 1.91 Å and 2 O at 2.52 Å beneath it as cut"}, "method": {"name": "r²SCAN on a slab", "program": "dft"}, "notes": ["The cut isn't flat, but goes round some atoms.", "The cut breaks 13.1 Ba–O (2.69 to 2.90 Å) and 3.3 Te–O (2.18 Å) bonds per nm², for the two new faces together.", "The slab is bare and stoichiometric. A learned potential (PET-OMat) chose its cut and starting positions, from which r²SCAN relaxed it, with its middle held.", "The values leave out spin–orbit coupling.", "The remaining notes are on the crystal's structure and ground state.", "The gap in r²SCAN is typically 20 to 30% too narrow, by our tests."], "caution": "Some of these results are doubtful; see the notes after them.", "structure": {"cell": {"a": 6.955, "b": 7.407, "c": 8.934, "alpha": 76.84, "beta": 80.1, "gamma": 75.66}, "sites": [["Ba", "2i", 0.1027, 0.3834, 0.2434], ["Ba", "2i", 0.3673, 0.8052, 0.4173], ["P", "2i", 0.1381, 0.1213, 0.6463], ["P", "2i", 0.3775, 0.5193, 0.8172], ["Te", "2i", 0.3525, 0.8883, 0.9555], ["O", "2i", 0.0366, 0.7083, 0.3494], ["O", "2i", 0.0687, 0.9352, 0.6745], ["O", "2i", 0.199, 0.5261, 0.94], ["O", "2i", 0.2767, 0.1104, 0.7763], ["O", "2i", 0.2799, 0.149, 0.4942], ["O", "2i", 0.3302, 0.5211, 0.6568], ["O", "2i", 0.3792, 0.0726, 0.0998], ["O", "2i", 0.4476, 0.6544, 0.1439], ["O", "2i", 0.4688, 0.6999, 0.8051]], "relaxed_in": "r²SCAN", "starting_structure": "a calculated one from the Materials Project", "slab": {"atoms": 84, "thickness_A": 21.1, "surface_cell": {"a": 6.95, "b": 8.93, "gamma": 99.9}}}, "values": {"surface_energy_J_per_m2": null, "ionisation_energy_eV": null, "electron_affinity_eV": null}, "ground_state": {"method": "r²SCAN", "program": "dft", "energy_above_hull_meV_per_atom": 0, "magnetic_order": "none"}, "notes_on_the_results": {"notes": ["More than 3.5 Å below the face, neighbouring atoms move 0.5 Å against each other as the slab relaxes, so it may no longer be a piece of this crystal. So its figures are unreliable, and none is given as a value."], "on_the_method": {"known_error": "None applies, since it gives no value."}}, "run_times": {"this_property": ["The learned potential PET-OMat, first guess at the structure, which DFT may not use (28 atoms): 13 s on 4 vCPUs (AMD EPYC).", "The learned potential PET-OMat, screening and relaxations of candidate slabs, 3 runs (at most 128 atoms): from 2.6 min (1 face) to 19 min (15 faces) on 16 vCPUs, summing to 26 min.", "r²SCAN relaxation in a fixed cell, 8 runs (cell with vacuum): from 31 s (56 atoms, 6 k-points, 9 steps) to 77 s (84 atoms, 6 k-points, 12 steps) on 16 vCPUs (AMD EPYC), summing to 6.5 min.", "r²SCAN single point, 13 runs: from 9 s (28 atoms, 36 k-points) to 44 s (84 atoms, 9 k-points, cell with vacuum) on 16 vCPUs (AMD EPYC), summing to 4.7 min.", "r²SCAN single point (28 atoms, 24 k-points): 19 s on 4 vCPUs (AMD EPYC).", "r²SCAN single point with band energies, 4 runs (84 atoms, cell with vacuum): from 69 s to 1.7 min (both of those: 9 k-points, bands at 20 k-points) on 16 vCPUs (AMD EPYC), summing to 5.7 min.", "r²SCAN single point with band energies (28 atoms, 18 k-points, bands at 1 k-point): 15 s on 4 vCPUs (AMD EPYC).", "HSE06 single point with band energies (28 atoms, 18 k-points, bands at 3 k-points): 31 s on 16 vCPUs (AMD EPYC).", "HSE06 single point, 3 runs (56 atoms, 4 k-points, cell with vacuum): 22 to 28 min each on 16 vCPUs (AMD EPYC), summing to 77 min.", "Together these used 32 vCPU-hours.", "These runs were for 4 cuts of its faces together."]}}